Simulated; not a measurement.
{"formula": "Na3Cd2SbO6", "space_group": "C2/m", "property": "lattice thermal conductivity", "of": {"temperature_K": 600}, "method": {"name": "the phonons' Boltzmann equation with three-phonon, four-phonon and isotope scattering, and wave-like tunnelling between branches, on forces from r²SCAN", "program": "The DFT code, phono3py 4.13 and FourPhonon 1.3, with our own scripts for the force constants", "known_error": "In our tests near 300 K, some in PBEsol, crystals that were too anharmonic for this method or had imaginary modes came out at 0.3 to 4 times the measured value."}, "notes": ["The crystal is taken as perfectly ordered, and any mixing of its elements on one kind of site, as in a solid solution, would usually lower the conductivity, and greatly if their masses differ widely.", "An element's sites are numbered in the order in which the structure lists them.", "Wavevectors q are in the reciprocal axes of the conventional cell.", "The values leave out spin–orbit coupling.", "The remaining notes are on the crystal's structure and ground state.", "The gap of an oxide of Zn, Cd, In or tetravalent Sn in r²SCAN is often half the real one."], "caution": "Some of these results are doubtful; see the notes after them.", "structure": {"cell": {"a": 5.693, "b": 9.811, "c": 5.739, "beta": 109.93}, "sites": [["Na", "2a", 0, 0, 0], ["Na", "4g", 0, 0.3312, 0], ["Cd", "4h", 0, 0.1667, 0.5], ["Sb", "2d", 0, 0.5, 0.5], ["O", "4i", 0.2793, 0, 0.7095], ["O", "8j", 0.2183, 0.3532, 0.7171]], "relaxed_in": "r²SCAN", "starting_structure": "a calculated one, made by putting other elements into a structure from the Materials Project or the Crystallography Open Database and relaxing it with the learned potential PET-OMat"}, "values": {"conductivity_W_per_m_K": null}, "ground_state": {"method": "r²SCAN", "program": "dft", "energy_above_hull_meV_per_atom": 0, "magnetic_order": "none"}, "notes_on_the_results": {"notes": ["The conductivity isn't settled, since at 600 K the calculated widths of its phonons are on average 8.7% of their frequencies, and we trust this perturbation theory only up to 8%. Without four-phonon scattering, whose calculated rates are unsure once they are so high, the mean width would be 5.4%. The fitted force constants give no imaginary phonon.", "The solution itself came to 2.13 W/(m K), as a mean over directions. That and the figures below may be far off, and count as no values. In our tests, crystals that were too anharmonic mostly came out at 0.4 to 0.9 times their measured conductivities, but CuI at 4 times. The force constants were fitted to the forces in 118 randomly displaced supercells, with Born charges found by perturbation theory with r²SCAN.", "By direction, the solution came to 2.47 W/(m K) along a, 2.32 along b and 1.70 along c, and its principal values are 1.61, 2.32 and 2.47. The lowest lies 1° from the normal to a and b.", "The heat capacity is 3.13 MJ/(m³ K). In displacements as large as classical thermal motion's, the cubic forces are 25% of the harmonic ones. The strongest bonds set that figure, which says little of a loosely held atom. Over all the modes, most of which carry little heat, the phonons' widths are on average 8.7% of their frequencies, and would be 5.4% without four-phonon scattering. Four-phonon collisions make 22% of the scattering of those that carry the heat.", "Half of the heat is carried by phonons below 49 cm⁻¹, and nine tenths below 172, in a spectrum that reaches 594. Half is carried by free paths of over 19 nm, in modes that hold 0.34% of the heat capacity. Half is carried by phonons that are faster than 3.1 km/s, and half by those that live longer than 5.4 ps. These medians follow whichever modes still carry the heat, so more scattering can raise them.", "By frequency, in steps of 50 cm⁻¹ from zero, the shares of the heat are 52, 25, 12, 3, 1, 1, 0 and 1%, with 5% above 400. By branch, counted from the lowest at each wavevector, the first 6 carry 14, 37, 25, 1, 4 and 2%, and the other 30 together 16%.", "These are the 8 modes with the largest shares of the heat on this mesh of 810 wavevectors, each with its number of equivalent wavevectors, its frequency, speed and lifetime, and their joint share: branch 3 at q = (1/9, 0, 0), ×2, 40 cm⁻¹, 5.8 km/s, 24 ps, 6.0%; branch 3 at q = (0, 1/5, 0), ×2, 41 cm⁻¹, 5.9 km/s, 16 ps, 4.2%; branch 2 at q = (0, 1/5, 0), ×2, 23 cm⁻¹, 3.3 km/s, 48 ps, 4.0%; branch 2 at q = (1/9, 1/5, 0), ×4, 32 cm⁻¹, 3.2 km/s, 29 ps, 4.0%; branch 3 at q = (0, 0, 1/9), ×2, 34 cm⁻¹, 4.8 km/s, 22 ps, 3.8%; branch 2 at q = (0, 1/5, 1/9), ×4, 33 cm⁻¹, 3.3 km/s, 22 ps, 3.1%; branch 1 at q = (1/9, 0, −1/9), ×2, 25 cm⁻¹, 3.2 km/s, 38 ps, 2.9%; branch 3 at q = (0, 1/5, 1/9), ×4, 48 cm⁻¹, 5.0 km/s, 5.9 ps, 1.9%. The modes nearest Γ also stand for the longer waves that the mesh misses, so their shares, and those of the lowest frequencies, depend on the mesh. The four-phonon rates are sampled at random, so the lifetime and share of a mode that is scattered mostly that way can be far off.", "It would be 41% higher without four-phonon scattering, the same with one isotope of each element, and the same by relaxation times, which treat every collision as resisting the flow. Tunnelling between modes gives 23% of it, or 0.48 W/(m K), which is left out of the shares of the heat above. Our own correction for the longest sound waves, which phono3py's mesh samples poorly, gives 13% of the conductivity. In grains of 100 nm, whose walls scatter every phonon, it is 1.70 W/(m K), or 80% as much. That includes 0.48 W/(m K) of tunnelling, which was calculated again with the walls' scattering added to the modes' widths. Of the heat in those grains, tunnelling aside, half is carried below 63 cm⁻¹ and nine tenths below 213, and the lowest three branches carry 68%. With tunnelling, the conductivity within such a grain is 1.98 W/(m K) along a, 1.86 along b and 1.34 along c. Tunnelling isn't calculated again for the mean values without four-phonon scattering and with one isotope of each element, but is held at 0.48 W/(m K).", "By the fitted force constants, the lowest optical mode at Γ is 91 cm⁻¹, with 62% of its kinetic energy on Na (59% on Na1), 18% on Sb and 15% on Cd; and the lowest mode of the waves that double the cell, at q = (0, 0, 1/2), is 56 cm⁻¹, moving the atoms mostly along b, with 55% of its kinetic energy on Cd, 27% on Sb and 17% on O (11% on O2). A mode can be low because its atoms are heavy, so these shares needn't show which atom is held most loosely.", "At 600 K its phonons are strongly damped. Heat then also shifts their frequencies, which is left out, and can change the value by a third or more.", "A separate calculation of its harmonic spectrum, by frozen waves, found no imaginary mode at its own wavevectors."]}, "run_times": {"this_property": ["Drawing of randomly displaced supercells: 2 s on 4 vCPUs (Intel Xeon).", "r²SCAN single point, 70 runs: from 11 s (36 atoms, 6 k-points) to 35 s (48 atoms, 9 k-points) on 4 vCPUs (Intel Xeon), summing to 27 min.", "r²SCAN single point, 52 runs: from 5 s (60 atoms, 6 k-points) to 20 s (60 atoms, 9 k-points) on 16 vCPUs, summing to 7.5 min.", "r²SCAN DFPT permittivity and Born charges with their ground state (12 atoms, 96 k-points, further k-points of its own for the field's response): 27 s on 16 vCPUs (AMD EPYC).", "phono3py and FourPhonon, phonon Boltzmann transport with three-phonon scattering and randomly sampled four-phonon processes, after a fit of force constants to given forces (12 atoms, 810 three-phonon q-points): 6.6 min on 16 vCPUs (AMD EPYC).", "Together these used 5.7 vCPU-hours."]}}